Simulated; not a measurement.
{"formula": "ScMg2Au3", "space_group": "P4/mmm", "property": "optical response and colour of a metal", "method": {"name": "r²SCAN", "program": "dft", "known_error": "In our tests on 21 metals, its reflectance near 633 nm missed the measured one by 4 percentage points in the median, but by 19 to 28 in copper, TiN and AuAl₂, and in an earlier test by 38 in VN."}, "notes": ["The spectrum is that of independent particles, without local fields or spin–orbit coupling. The free electrons' damping isn't calculated, but taken as 0.1 eV. The transitions between bands are smeared by 0.1 eV, and their lifetimes, which would smooth peaks and dips, are left out.", "A reflectance is a flat surface's at normal incidence, and the colour is that of its mirror reflection in daylight. They and ε are means over polarisations. The film is free-standing and has that mean ε, and the sunlight is AM1.5G. The sphere is far smaller than the wavelength, and a value for a range is a mean over photon energy.", "r²SCAN puts the filled d bands of Au too high, so any transitions from them begin too low, in a true metal by some tenths of an eV.", "The lowest plasmon is taken as the first energy at which ε₁ rises through zero with an ε₂ under 2, or under 5 if that zero is sharp. The strongest peak of energy loss can lie far higher. Over 8 eV ε₁ often grazes zero, so the plasmon can be many eV wide, and another zero could have counted. Its energy hasn't been tested against measurement."], "caution": "The crystal's structure or ground state is in some doubt; see the notes after the results.", "values": {"unscreened_plasma_energy_of_free_electrons_eV": 6.49, "least_unscreened_plasma_energy_over_polarisations_eV": 6.04, "polarisation_of_plasmon_and_onset": "none, as they are those of the mean ε", "lowest_plasmon_eV": 10.49, "interband_onset_eV": null, "reflectance_percent": {"450 nm": 57, "550 nm": 67, "633 nm": 70, "650 nm": 70}, "permittivity_at_633_nm": {"ε1": -12, "ε2": 14}, "interband_ε2": {"0.5 eV": 108, "0.75 eV": 53, "1 eV": 32, "1.25 eV": 20, "1.5 eV": 13, "2 eV": 13, "3 eV": 9.0, "5 eV": 3.7}, "plasmonic_quality_−ε1/ε2_at_633_nm": 0.88, "colour_CIELAB": {"L*": 85, "a*": 3, "b*": 9, "C*": 9}, "sunlight_absorbed_by_an_opaque_piece_percent": 25, "daylight_through_a_10_nm_film_percent": 35, "width_of_hyperbolic_range_eV": 0.0, "absorption_of_a_small_sphere_in_water_um2_per_um3": {"400 to 700 nm": 23, "700 to 1350 nm": 2.9}, "mean_interband_ε2_from_800_to_2500_nm": 39}, "structure": {"cell": {"a": 3.285, "c": 10.088}, "sites": [["Sc", "1a", 0, 0, 0], ["Mg", "2g", 0, 0, 0.3378], ["Au", "1d", 0.5, 0.5, 0.5], ["Au", "2h", 0.5, 0.5, 0.172]], "relaxed_in": "r²SCAN", "starting_structure": "a calculated one from the Alexandria database"}, "ground_state": {"method": "r²SCAN", "program": "dft", "energy_above_hull_meV_per_atom": 22, "magnetic_order": "none"}, "notes_on_the_results": {"notes": ["The free electrons' plasma energy is 6.49 eV (6.7 across c and 6.0 along c). The mean ε₁ first rises through zero at 5.47 eV, but with an ε₂ of 4.0 that is too damped to count as a plasmon. With such a loss a zero counts only if its width is under a fifth of its energy, and this one's width is 3.58 eV. The lowest zero that is sharp, or has little loss, is the plasmon at 10.49 eV.", "Up to 8 eV, the mean ε₂ of the transitions between bands has a local peak of 5.0 at 6.2 eV. It is already over 1 at 0.3 eV, the lowest energy that is looked at, so no onset is given. A clear window, in which it stays under 1 just above the plasmon, is looked for only where the plasmon lies under 5 eV.", "At 633 nm, depending on the polarisation, it reflects 68% across c and 75% along c, a contrast of 7 points.", "Between 0.5 and 5 eV, a small sphere of it in water absorbs with its most prominent peak at 4.47 eV, where its cross-section for each volume is 108 μm² per μm³ and ε is −2.0 + 3.6i for the polarisation that absorbs most. The sphere's plasmon needs ε₁ near −3.5 and a small ε₂.", "From 5.87 eV to 6.42 eV, ε₁ is negative for one polarisation and positive for another, and that is the widest of several such stretches. But to count as hyperbolic it has to be larger in size than ε₂ in both, and no such range is 0.05 eV wide. Within that stretch it comes nearest at 5.95 eV, where ε is −0.26 + 5.1i across c and 0.22 + 4.6i along c.", "The remaining notes are on the crystal's structure and ground state.", "Another structure of this formula, one from Alexandria in space group P-3m1, lies 14 meV per atom below the crystal."]}, "run_times": {"this_property": ["r²SCAN single point with independent-particle optics (6 atoms, 588 k-points, 147-point k-mesh for the optics, 84 bands, k·p interpolation between the k-points): 44 s on 4 vCPUs (Intel Xeon)."]}}